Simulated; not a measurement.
{"film": "amorphous InGaZnO₄", "defect": "one H in an oxygen vacancy", "method": "Plane-wave PAW DFT in VASP 6.6.1, with the potentials In_d, Ga_d_GW, Zn, O and H, at 450 eV, in a periodic amorphous cell of about 72 metal atoms, made self-consistent at the one k-point (¼, ¼, ¼). Each run begins with a rough one in PBEsol, which in a charged cell gives a BRMIX warning, as it starts from neutral atoms. Every run is a single point at a structure that r²SCAN relaxed in our DFT code, in a cell that a learned potential had quenched. A defect's structure is a minimum from a search about one site. It needn't be the lowest there, nor its charge the stable one. The cell has one defect for about 100 O, and a uniform background cancels any charge. Its O are matched to the perfect film's by the least movement, which also names any vacant site, and a distance from the defect is from the nearest of that site and its H. r²SCAN and LAK are meta-GGAs, and HSE06 is a screened hybrid. A shift is a core electron's binding energy, as XPS sees it, less its element's mean in the perfect cell. An initial-state shift has no hole, and is that of the depth of r²SCAN's 1s level, for the metals too. A shift with the hole comes from the cost in total energy of taking an electron from one atom's O 1s, In 3d, Ga 2p or Zn 2p shell and out of the cell, while the valence electrons relax, without spin, and the atoms and the other core electrons are held. That cost less the 1s level's depth is set against its mean over eight O, or two atoms of that metal, drawn at random from the perfect cell, and the difference is added to the initial-state shift. A defect's cell is aligned with the perfect one on the levels of the half of the atoms that lie furthest from the defect. The atoms described are any hydroxyl's O, the nearest metal to any H on metal and, where electrons are trapped, the nearby metal or pair of metals whose spheres gain most s electrons in r²SCAN. Beside an H, those must also match the metals that hold the electrons in our DFT code. If that leaves no O or no metal, the most changed one is added, which is that within 4 Å whose 1s level the defect moves most, up or down. In, Ga and Zn count as bonded to O within 2.65, 2.35 and 2.5 Å, and to H within 2.45, 2.2 and 2.25, and H to O within 1.3.", "film's_making": "The film is modelled by 8 cubic, periodic and stoichiometric cells of 168 atoms, with no surface and no hydrogen of their own. A learned potential cooled each from a melt, at 10 K/ps from 1,900 to 700 K, at no pressure. r²SCAN relaxed the cells to zero pressure, though a cube keeps a shear stress of about 1 GPa, and aged them: it put a vacancy (neutral, and +2) or a proton at each O, or a hydride beside each metal atom, relaxed, undid that and relaxed again, and kept any form that was over 0.04 eV lower with no O–O or metal–metal bond. A wider search can still find lower ones. A sputtered or ALD film isn't made so, and its structure may differ.", "known_errors": "An initial-state shift can have the wrong sign beside a defect: in our first 450 or so defects, r²SCAN's hole added 0.4 to 1.0 eV at a hydroxyl, and took 0.3 to 1.0 eV from a metal with trapped electrons, 0.2 ± 0.1 from a hydride's metal and 0.1 ± 0.2 from an O beside a vacancy. Beside a charged defect that was alone, with no free carriers, the shifts would be roughly 0.2 eV higher for each positive charge and lower for each negative one, which can be 100% of them, and that isn't added. The few drawn atoms leave the zero of the shifts with a hole unsure by about 0.04 eV, or 8% of a shift of 0.5 eV. In five defects' cells, a cutoff of 600 eV or four k-points moved r²SCAN's shifts by at most 0.01 eV, or 2% of their mean size. Between gases, such shifts were within about 5% of those of PySCF with all electrons, though each metal had only two or three gases. No larger cell was tried, and no second code has repeated a film.", "lab_check": "Against hydroxyls' measured O 1s shifts in eight crystalline hydroxides and oxyhydroxides, r²SCAN's were 14% (0.16 eV) off on average, mostly too small, which passes our bar of 25%. LAK's and HSE06's were 12% off. In amorphous InGaZnO₄, ZnGa₂O₄ and ZnAl₂O₄, seven separations of O 1s from a metal's line, less the same in that metal's own oxide, were 92% (0.23 eV) off in r²SCAN, which misses that bar, though the sources themselves scatter by 0.1 to 0.3 eV. The shifts of metal–metal bonds in GaSe and InSe had the right sign and were 33% too small, but are too few for a test. No shift at a vacancy or a hydride was checked.", "series": "XPS shifts: single H atoms in oxygen vacancies in amorphous InGaZnO₄", "cell": {"name": "cell 1, site 77, from a later search", "atoms_with_no_defect": "In24 Ga24 Zn24 O96", "side_Å": 12.93, "film's_density_g/cm³": 5.84}, "charge": "−1", "hydrogen_is": "H on metal", "metals_about_the_vacant_site_in_the_perfect_film": "In2Zn2", "atoms_within_4_Å_of_the_defect_or_described_below,_by_their_numbers_in_this_cell,_xyz_in_Å": "the vacant site: -0.84 -0.09 -1.11; H 167: 0.00 0.00 0.00; Zn 68: -0.02 -1.56 -0.42; Zn 69: 0.30 1.48 -0.66; In 7: -1.43 -1.38 -2.62; O 82: 2.02 1.46 0.21; O 157: -1.87 -0.28 1.66; In 8: -2.70 1.05 0.26; O 95: -1.20 2.56 0.18; Ga 33: 2.12 0.80 1.93; O 129: -1.48 -2.83 -0.06; O 144: -2.95 2.02 -1.69; O 108: 0.18 2.55 -2.28; O 142: 1.47 -2.68 0.14; O 148: 0.99 -0.23 2.93; O 135: -4.04 -0.47 -0.36; O 101: -2.50 -0.22 -4.01; O 90: 2.30 0.83 -2.57; O 159: 1.63 -2.18 -2.61; In 16: -1.07 0.26 3.53; In 0: -2.24 -2.39 1.84; Zn 49: -3.33 1.46 -3.54; Zn 58: 3.55 0.90 -1.09; O 127: -3.38 -2.58 -2.66; In 15: -1.58 3.62 -1.99; Ga 37: 2.75 -2.52 -1.15; O 98: 3.78 -1.02 -0.75", "about_this_form": ["In r²SCAN this form's highest filled level lies over the conduction edge or within 0.3 eV of it, so in a larger cell the band may take its electrons.", "Its H is bonded as at charge +1, and metals nearby trap the two further electrons. Except in Ga-rich films with no In, such forms nearly always lie over their site's form at +1 in HSE06, even with the Fermi level at the conduction edge."], "atoms": [{"line": "O 1s of atom 157", "is": "the most changed O within 4 Å", "neighbours_(and_how_many_O_each_metal_has)": "In at 2.11 Å (6 O), In at 2.11 Å (5 O), In at 2.15 Å (6 O)", "from_the_defect_Å": 2.52, "in_the_perfect_film": "Zn at 2.08 Å (5 O), In at 2.15 Å (6 O), In at 2.17 Å (6 O), In at 2.24 Å (6 O)", "moved_from_there_Å": 0.52, "initial-state_shift_in_r²SCAN_eV": -0.78, "of_which_the_change_from_the_perfect_film_eV": -0.51, "shift_with_the_hole_eV": {"r²SCAN": -0.98, "LAK": -1.01, "HSE06": -1.01}}, {"line": "Zn 2p of atom 68", "is": "a metal with a share of the trapped electrons", "neighbours": "O at 1.95 and 1.97 Å; H at 1.61 Å; nearest metal In at 2.63 Å", "from_the_defect_Å": 1.61, "in_the_perfect_film": "O at 1.96, 2.02, 2.08, 2.19 and 2.31 Å; nearest metal Zn at 2.91 Å", "moved_from_there_Å": 0.86, "s_electrons_gained_in_r²SCAN": 0.1, "initial-state_shift_in_r²SCAN_eV": 0.88, "of_which_the_change_from_the_perfect_film_eV": 0.95, "shift_with_the_hole_eV": {"r²SCAN": 0.05, "LAK": -0.05, "HSE06": -0.05}}, {"line": "In 3d of atom 7", "is": "a metal with a share of the trapped electrons", "neighbours": "O at 2.10, 2.28 and 2.30 Å; nearest metal Zn at 2.63 Å", "from_the_defect_Å": 2.08, "in_the_perfect_film": "O at 2.04, 2.11, 2.16, 2.22 and 2.29 Å; nearest metal In at 3.13 Å", "moved_from_there_Å": 0.42, "s_electrons_gained_in_r²SCAN": 0.32, "initial-state_shift_in_r²SCAN_eV": -0.1, "of_which_the_change_from_the_perfect_film_eV": -0.16, "shift_with_the_hole_eV": {"r²SCAN": -0.68, "LAK": -0.7, "HSE06": -0.78}}], "other_atoms_within_4_Å": {"columns": "the atom (and its neighbours), its distance from the defect in Å, its initial-state shift in r²SCAN, and the change in that from the perfect film, in eV", "rows": ["Zn 69 (3 O and 1 H, was 4 O) 1.65 0.42 0.70", "O 82 (InGaZn2, was GaZn3) 2.50 -0.14 0.03", "In 8 (5 O, was 6 O) 2.57 -0.17 0.41", "O 95 (In3Zn) 2.83 -0.14 0.35", "Ga 33 (4 O) 2.98 0.09 0.21", "O 129 (InGaZn, was In2GaZn) 3.01 -0.28 -0.29", "O 144 (In2Zn2) 3.04 -0.16 0.22", "O 108 (InGaZn) 3.06 -0.11 0.22", "O 142 (InGaZn) 3.06 -0.28 -0.05", "O 148 (InGaZn) 3.10 0.18 0.20", "O 135 (InGaZn) 3.31 -0.74 -0.01", "O 101 (In2Zn) 3.35 -0.26 0.25", "O 90 (InGaZn) 3.55 -0.42 -0.18", "O 159 (InGa2) 3.57 0.18 0.00", "In 16 (6 O) 3.70 0.02 -0.13", "In 0 (6 O) 3.76 -0.32 -0.35", "Zn 49 (4 O) 3.81 -0.10 0.27", "Zn 58 (5 O, was 4 O) 3.82 -0.15 -0.08", "O 127 (In3Zn) 3.88 0.08 -0.03", "In 15 (6 O) 3.89 -0.20 0.06", "Ga 37 (4 O) 3.91 -0.06 0.09", "O 98 (Ga2Zn) 3.98 0.18 0.08"]}, "initial-state_shifts_in_r²SCAN_of_the_cell's_95_O": {"mean_change_from_the_perfect_film_of_the_14_within_4_Å_eV": 0.02, "greatest_eV": {"here": 0.93, "at_the_same_sites_in_the_perfect_film": 0.9}, "number_over_+0.8_eV": {"here": 2, "at_the_same_sites_in_the_perfect_film": 1}}, "rough_addition_to_the_shifts_beside_the_defect_if_it_were_alone,_with_no_background_or_free_carriers,_as_a_point_charge_in_the_film's_calculated_static_permittivity_eV": -0.2, "mean_seconds_for_one_hole_on_16_vCPUs,_with_the_last_two_starting_from_r²SCAN's_orbitals": {"the start in PBEsol": 458, "r²SCAN": 645, "LAK": 718, "HSE06": 3200}, "run_times": ["r²SCAN ground state, with core levels and field gradients, in VASP, 2 runs (168 atoms): 577 to 586 s each on 16 vCPUs (AMD EPYC).", "single points with a core hole in r²SCAN, then LAK, then HSE06, in VASP, 3 runs (168 atoms): 4,188 to 5,799 s each on 16 vCPUs (AMD EPYC).", "LAK ground state, with core levels and field gradients, in VASP (168 atoms): 550 s on 16 vCPUs (Intel Xeon).", "HSE06 ground state, with core levels and field gradients, in VASP (168 atoms): 2,955 s on 16 vCPUs (Intel Xeon)."]}